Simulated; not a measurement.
{"formula": "CsF", "space_group": "Fm-3m", "property": "the electronic permittivity and Born charges in a chosen functional, on the same structure", "method": {"name": "the electrons' response, starting from the crystal as relaxed in r²SCAN", "program": "our DFT code", "settings": {"functional": "r2scan"}, "run_in": "r²SCAN", "as_run": ["Our DFT code calculated the response to a field by perturbation theory in r²SCAN, on the structure from r²SCAN."], "by_quantity": ["birefringence: r²SCAN, on the structure from r²SCAN, of the electrons alone, at long wavelengths; in size", "electronic permittivity: r²SCAN, on the structure from r²SCAN", "refractive index: r²SCAN, on the structure from r²SCAN, of the electrons alone, at long wavelengths"], "in_general": "Perturbation theory in the chosen functional, with no U, gives the electrons' response to a uniform field, with local fields and exchange and correlation. The structure and magnetic order stay the ground state's, so a difference between functionals is the electrons' alone. Against about 20 crystals' measurements, the mean permittivity in PBEsol was typically 10% high, in r²SCAN 4% high and in HSE06 2% off, more at narrow gaps. Our DFT code, or in a repeat VASP, gives the permittivity and the Born charges, and our own scripts impose the crystal's symmetry and the charges' sum rule, and take square roots for the indices."}, "notes": ["Our DFT code calculated the response to a field by perturbation theory in r²SCAN, on the structure from r²SCAN."], "values": {"electronic_permittivity_in_r²SCAN": 2.27, "refractive_index_in_r²SCAN": 1.508, "birefringence_in_r²SCAN": 0}, "structure": {"cell": {"a": 6.012}, "sites": [["Cs", "4a", 0, 0, 0], ["F", "4b", 0.5, 0.5, 0.5]], "relaxed_in": "r²SCAN", "starting_structure": "a measured one from the Crystallography Open Database"}, "notes_on_the_results": {"notes": ["Electronic permittivity ε∞, with the ions held: 2.27. Well below the gap and above the vibrations, the mean gives a refractive index of 1.508.", "Born charges in e, as means over directions: Cs +1.31, F −1.31."]}, "run_times": {"this_calculation": ["Our DFT code, r²SCAN single point (2 atoms, 6×6×6 k-mesh): 3 s on 4 vCPUs (Intel Xeon).", "Our DFT code, r²SCAN DFPT permittivity and Born charges with their ground state (2 atoms, 6×6×6 k-mesh): 3 s on 4 vCPUs (Intel Xeon).", "Together these used 24 vCPU-seconds."]}}